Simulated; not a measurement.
{"title": "A matched pair for the selective deposition of Ru: RuO₄, with no inhibitor, on Ru(0001) and on Al₂O₃", "precursor": "RuO₄ [ruthenium tetroxide]", "co-reactant": "H₂ [hydrogen]", "series": ["Selective deposition: each precursor, with no inhibitor, on two surfaces. The first is bare Ru(0001), and the second is amorphous Al₂O₃ with 7.2 OH per nm²", "Selective deposition: RuO₄ [ruthenium tetroxide], with no inhibitor, on two surfaces. The first is bare Ru(0001), and the second is each member in turn"], "method": "Plane-wave PAW DFT, on periodic slabs. Learned potentials quenched any glass and proposed the poses and paths, and r²SCAN+rVV10 refined the lowest, so it gives the structures, bond lengths and charges. The other functionals' energies are single points on those structures, with hybrids only where the slab has a gap. A lower pose or path may exist, and only a few sorts of first reaction were searched.", "known_errors": "Such calculations failed our test of whether they predict a measured selectivity. A kinetic rule, which we fixed beforehand, turned their energies into a call of growth on one surface, on the other, or with no selectivity. It was right for 22 of 50 published cases (44%), where always saying “no selectivity” is right for 25. Of the 25 selective cases it got 6 and had 3 backwards, and it called 9 of the other 25 selective. Where all the functionals agreed it was right for 19 of 38. On 24 further cases it got 11, as does that same guess. This tests the slabs, the energies and that rule together, and says nothing of any one energy's accuracy. The simpler comparisons of rates that are given here weren't tested themselves, and neither they nor the methods' agreement should be read as a forecast of whether or where a film grows. Each surface is one small, ideal patch, which is taken to stay as it is. A rate is that of the most reactive site that was found, however scarce, so a face with few such sites can seem as reactive as one with many. Steps, grain boundaries, dirt, later reactions, the precursor's decomposition in the gas and the growth of nuclei are left out, so a ratio of first steps' rates isn't a film's selectivity. This method's transition states missed our check against measurements: r²SCAN+rVV10 put 18 of 19, mostly of small molecules on silicon and metals, lower against the gas than experiments do, and was off by 0.38 eV on average (76% of their mean size, or 3.7 decades in a rate at 250 °C), and rev-vdW-DF2 by 0.30 eV (59%). A second check judged r²SCAN+rVV10's mean errors by pass marks that we fixed beforehand. Its measurements are mostly of small molecules, and its desorptions mostly of weakly bound ones, near 200 K. The 55 free-energy barriers to desorption from metals were 22% off, mostly too high, which passes, but is no better than guessing one value for all (rev-vdW-DF2 was 30% off, mostly too low, and misses). Without Au and Ag r²SCAN+rVV10's error is 32%, which would miss. The 31 on bare oxides and graphite were 18% off, which passes (rev-vdW-DF2 was 29% off, and misses). The 20 prefactors of desorption were 1.5 decades off, mostly too high, which only just passes, but is no better than guessing one value for all. The 16 free-energy barriers to a first reaction on metals were 26% off, mostly too low, which misses (rev-vdW-DF2 was 26% off, mostly too low, and misses). The 14 free-energy barriers to a layer's decomposition on metals were 51% off, mostly too high, which misses, and is no better than guessing one value for all (rev-vdW-DF2 was 50% off, and misses). The worst was four times too high, in a perfect layer that left its fragments no free site, and 3 more layers gave no value. The 10 chances that a precursor reacts at a collision were 4.2 decades off, too high in 8, which misses, and is no better than guessing one value for all (rev-vdW-DF2 was 4.0 decades off, too high in 8, and misses). About half of those references are our estimates from the dose that saturates a face, whereas the calculation is for its best site. The 12 chances that H₂ or CH₄ reacts at a collision with a metal were 1.6 decades off, too high in 12, which passes (rev-vdW-DF2 was 1.0 decades off, too high in 10, and passes). The 43 full layers' densities were 27% off, which misses. On metals the outcome was right for 42 of 43 molecules that react on heating, and 18 of 27 that leave whole, which misses. Another 5 of its slowest cases hadn't ended. No rate was checked for a precursor of Mo, Ru or Hf, on a native oxide, or for any precursor on a layer. The Al₂O₃ slab isn't in its lowest form. The values here count from the slab as it was prepared, unless they say otherwise.", "definitions": "Energies are electronic ones, in eV, with no zero-point term. A binding energy, a top and a reaction energy count from the surface and the molecule apart, and are negative where they lie lower. A reaction's top is its highest saddle, or what stands in for one, and its products may lie higher still. Its barrier is that top above the whole molecule's bound state, as it's given. No barrier was searched between that state and the gas or a path's start, so the desorption barrier is taken as the binding's size. A reaction's values are those of the site where its path was followed, and its product may lie lower at another. A table of the fastest reaction's rates takes each method's own fastest at each temperature. A star marks what is bound to the surface, and ·H a molecule or ligand that has taken up a hydrogen.", "rates": {"about": "Rates are by transition-state theory, from each named method's energies on r²SCAN+rVV10's structures, with a value for each temperature. The spread is the range of the methods' logarithms. rev-vdW-DF2 and optB88-vdW are close kin, so their agreement shows little. Gases are ideal, with their translation, rigid rotation, symmetry number and spin. Calculated vibrations are r²SCAN+rVV10's harmonic ones, of the whole molecule and of the surface's light atoms that it engages. A small imaginary one counts as real, and any under 50 cm⁻¹ is raised to that. Estimated vibrations come from a rule of ours, which turns a gas's rigid motions into soft vibrations and is fitted to calculated ones, so their prefactors are only typical ones. On 919 calculated states, most of them outside that fit, it misses the free energy's thermal part by 12% on average (about 13-fold in a rate at 280 °C), and by far more with bulky ligands, so it's shifted to match a like calculated state where there is one. Every site is taken to cover 0.2 nm², to match the calculated one, to ignore its neighbours and to trap each molecule that strikes it while it's empty. Desorption follows from that by detailed balance. “At once” marks a constant over kT/h, about 10¹³ s⁻¹, where this theory fails and no spread is given. A reaction's rate is how fast an unreacted site is converted for good, if that were its only reaction. A product can fall back until its by-product leaves, or until a further step uses it up, which is assumed to take a second. Only the time that a site spends unreacted is counted, so a rate can exceed that step's. An H atom that splits off an arriving molecule on a metal is assumed not to return. The rate includes the wait for a molecule, so it can't exceed the collisions, and methods that all reach that limit may still differ on the barrier. Tunnelling, other conformers and a weakly bound molecule's free gliding are left out, so the spread isn't the whole error. These are single steps on an ideal face, and not rates of growth.", "celsius": [150, 250, 350], "pressures_Pa": {"precursor": 10, "co-reactant": 100}}, "surfaces": {"Ru(0001)": {"is": "bare Ru(0001)", "work_function_eV": {"r²SCAN+rVV10": 5.15}}, "Al₂O₃": {"is": "amorphous Al₂O₃ with 7.2 OH per nm²", "note": "This is one patch of 1.1 nm² of one glass, whose sites differ from each other and from other patches'.", "slab's_band_edges_from_the_vacuum_eV": {"r²SCAN+rVV10": {"highest_filled": -6.72, "lowest_empty": -2.14}, "HSE06-D3(BJ)": {"highest_filled": -7.6, "lowest_empty": -1.92}}}}, "precursor_on_the_clean_surfaces": {"Ru(0001)": {"cell": "1.01 nm², 64 atoms before the gas, 3×3 k-points and 540 eV", "doubts": ["Some of these results are doubtful; see the notes after them."], "whole_molecule": {"held_by": "9 bonds between its O and the face's Ru and 1 bond between its Ru and the face's Ru", "shortest_distances_Å": {"its O to the face's Ru": 2.13, "its Ru to the face's Ru": 2.78}, "its_most_stretched_bond": "Ru–O, by 17%", "bader_charge_of_the_bound_molecule_e": -1.9, "binding_energy_eV": {"r²SCAN+rVV10": -4.76, "rev-vdW-DF2": -4.09, "optB88-vdW": -4.15, "spread": "0.67 eV (14%)"}, "vibrations": "calculated", "desorption": {"log10_prefactor_per_second_at_250_C": 16.8, "log10_rate_constant_per_second": {"r²SCAN+rVV10": [-39.2, -28.5, -21.2], "rev-vdW-DF2": [-31.1, -21.9, -15.7], "optB88-vdW": [-31.9, -22.5, -16.2], "spread": [8.1, 6.6, 5.5]}}}, "fastest_reaction_by_r²SCAN+rVV10_at_250_C": {"equation": "RuO₄ → RuO₃* + O*", "doubts": ["Some of these results are doubtful; see the notes after them."], "sort": "scission of its Ru–O bond", "lengths_at_its_top_Å": {"Ru–O, parting": 2.31}, "bader_charge_of_the_gas's_atoms_at_its_end_e": -2.4, "barrier_eV": "Its top lies below the bound state that is given.", "top_eV": {"r²SCAN+rVV10": -5.26, "rev-vdW-DF2": -4.54, "optB88-vdW": -4.56, "spread": "0.72 eV (14%)"}, "reaction_energy_eV": {"r²SCAN+rVV10": -5.64, "rev-vdW-DF2": -4.83, "optB88-vdW": -4.86, "spread": "0.81 eV (14%)"}, "vibrations": "calculated", "notes_on_the_results": {"doubts": ["One of its bonds parts where no saddle was located, so its saddle is that of another stage.", "Its reaction energy is that of a lower form of the product, to which no way was calculated."]}}, "log10_rate_of_the_fastest_reaction_per_site_per_second": {"r²SCAN+rVV10": [4.3, 4.3, 4.2], "rev-vdW-DF2": [4.3, 4.3, 4.2], "optB88-vdW": [4.3, 4.3, 4.2], "spread": [0.0, 0.0, 0.0]}, "notes_on_the_results": {"doubts": ["The search for poses also met a reacted state (RuO₄ → RuO₂* + O* + O*) at about -6.7 eV in r²SCAN+rVV10, below the bound molecule and every product on the surface that is given. No path to it is given, so the molecule may be held more firmly than these values and rates suggest.", "One of its paths starts from a minimum at about -5.3 eV in r²SCAN+rVV10, which lies below the bound molecule but wasn't counted as whole. A molecule that settles there is held more firmly, and may face higher barriers, than is given."]}}, "Al₂O₃": {"cell": "1.11 nm², 111 atoms before the gas, 1×1 k-points and 540 eV", "doubts": ["Some of these results are doubtful; see the notes after them."], "whole_molecule": {"held_by": "no bond or hydrogen bond, going by distances", "shortest_distances_Å": {"its Ru to the face's O": 2.49}, "bader_charge_of_the_bound_molecule_e": -0.13, "binding_energy_eV": {"r²SCAN+rVV10": -0.96, "rev-vdW-DF2": -0.7, "optB88-vdW": -0.88, "HSE06-D3(BJ)": -0.92, "ωB97M-V": -0.84, "spread": "0.26 eV (27%)"}, "vibrations": "calculated", "desorption": {"log10_prefactor_per_second_at_250_C": 15.9, "log10_rate_constant_per_second": {"r²SCAN+rVV10": [6.0, 7.9, 9.2], "rev-vdW-DF2": [9.1, 10.4, 11.3], "optB88-vdW": [7.0, 8.7, 9.8], "HSE06-D3(BJ)": [6.5, 8.3, 9.5], "ωB97M-V": [7.4, 9.1, 10.2], "spread": [3.1, 2.5, 2.1]}}}, "fastest_reaction_by_r²SCAN+rVV10_at_250_C": {"equation": "O–H* + RuO₄ → O–RuO₃(OH)* (one of its paths)", "doubts": ["Some of these results are doubtful; see the notes after them."], "sort": "addition of the face's O–H to its oxo ligand", "lengths_at_its_top_Å": {"O–H, parting": 1.6, "H–O, forming": 1.01, "Ru–O, forming": 2.81}, "bader_charge_of_the_gas's_atoms_at_its_end_e": -0.38, "barrier_eV": {"r²SCAN+rVV10": 1.61, "rev-vdW-DF2": 1.47, "optB88-vdW": 1.47, "HSE06-D3(BJ)": 1.84, "spread": "0.37 eV (23%)"}, "top_eV": {"r²SCAN+rVV10": 0.65, "rev-vdW-DF2": 0.77, "optB88-vdW": 0.59, "HSE06-D3(BJ)": 0.92, "spread": "0.33 eV (51%)"}, "reaction_energy_eV": {"r²SCAN+rVV10": -0.37, "rev-vdW-DF2": -0.16, "optB88-vdW": -0.36, "HSE06-D3(BJ)": 0.07, "spread": "0.44 eV (119%)"}, "vibrations": "calculated", "log10_prefactor_per_second_at_250_C": 11.8, "notes_on_the_results": {"doubts": ["By r²SCAN+rVV10 at 250 °C its product mostly falls back, so its rate rests on the assumed further step, and would be higher if that is quicker."]}}, "log10_rate_of_the_fastest_reaction_per_site_per_second": {"r²SCAN+rVV10": [-10.2, -10.9, -11.3], "rev-vdW-DF2": [-12.6, -12.9, -13.0], "optB88-vdW": [-10.3, -11.0, -11.4], "HSE06-D3(BJ)": [-15.4, -15.1, -14.9], "spread": [5.2, 4.2, 3.6]}, "other_reactions": [{"equation": "O–H* + RuO₄ → O–RuO₃(OH)* (one of its paths)", "r²SCAN+rVV10": {"top_eV": 0.37, "reaction_energy_eV": -0.07}, "notes_on_the_results": {"doubts": ["At 250 °C its product mostly falls back."]}}], "notes_on_the_results": {"doubts": ["One of the face's protons moved to, or well towards, another atom under the bound molecule. The binding includes that, and no barrier to it was searched for.", "D3's coefficients for Ru switch near these structures, by a step of about 0.09 eV for each such atom, so HSE06-D3(BJ)'s values are less sure."]}}}, "co_reactant_on_the_clean_surface": {"Ru(0001)": {"cell": "1.01 nm², 64 atoms before the gas, 3×3 k-points and 510 eV", "doubts": ["Some of these results are doubtful; see the notes after them."], "whole_molecule": {"held_by": "2 bonds between its H and the face's Ru", "shortest_distances_Å": {"its H to the face's Ru": 1.7}, "its_most_stretched_bond": "H–H, by 28%", "bader_charge_of_the_bound_molecule_e": -0.07, "binding_energy_eV": {"r²SCAN+rVV10": -0.68, "rev-vdW-DF2": -0.51, "optB88-vdW": -0.43, "spread": "0.25 eV (37%)"}, "vibrations": "calculated", "desorption": {"log10_prefactor_per_second_at_250_C": 14.7, "log10_rate_constant_per_second": {"r²SCAN+rVV10": [7.1, 8.5, 9.5], "rev-vdW-DF2": [9.1, 10.2, 10.9], "optB88-vdW": [10.1, 11.0, 11.6], "spread": [3.0, 2.5, 2.1]}}}, "fastest_reaction_by_r²SCAN+rVV10_at_250_C": {"equation": "H₂ → H* + H*", "doubts": ["Some of these results are doubtful; see the notes after them."], "sort": "scission of its H–H bond", "lengths_at_its_top_Å": {"H–H, parting": 1.17}, "bader_charge_of_the_gas's_atoms_at_its_end_e": -0.56, "barrier_eV": {"r²SCAN+rVV10": 0.02, "rev-vdW-DF2": 0.03, "optB88-vdW": 0.04, "spread": "0.02 eV"}, "top_eV": {"r²SCAN+rVV10": -0.66, "rev-vdW-DF2": -0.48, "optB88-vdW": -0.38, "spread": "0.28 eV (42%)"}, "reaction_energy_eV": {"r²SCAN+rVV10": -1.38, "rev-vdW-DF2": -1.17, "optB88-vdW": -1.04, "spread": "0.34 eV (25%)"}, "vibrations": "calculated", "notes_on_the_results": {"doubts": ["By r²SCAN+rVV10 at 250 °C its H could return within a second, so its rate holds only if that H is carried off."]}}, "log10_rate_of_the_fastest_reaction_per_site_per_second": {"r²SCAN+rVV10": [6.3, 6.2, 6.2], "rev-vdW-DF2": [6.3, 6.2, 6.2], "optB88-vdW": [6.3, 6.2, 6.2], "spread": [0.0, 0.0, 0.0]}, "notes_on_the_results": {"doubts": ["The bound molecule has a bond far longer than in the gas (H–H, by 28%), so it's only loosely called whole."]}}}, "co_reactant_on_what_the_precursor_leaves_at_250_C": {"Al₂O₃": {"the_fragment": "It's the product of O–H* + RuO₄ → O–RuO₃(OH)*. The fragment is taken as given. By r²SCAN+rVV10 at 250 °C and 10 Pa it forms at 10^-6.8 s⁻¹ for each site, and falls back at 10^4.1 s⁻¹. ·H₂ marks a ligand that has taken up two hydrogens. An atom that is called the face's may be the fragment's.", "cell": "1.11 nm², 116 atoms before the gas, 1×1 k-points and 540 eV", "whole_molecule": {"held_by": "no bond or hydrogen bond, going by distances", "shortest_distances_Å": {"its H to the face's H": 2.09}, "bader_charge_of_the_bound_molecule_e": 0.01, "binding_energy_eV": {"r²SCAN+rVV10": -0.11, "rev-vdW-DF2": -0.11, "optB88-vdW": -0.14, "HSE06-D3(BJ)": -0.13, "spread": "0.03 eV (27%)"}, "vibrations": "calculated", "desorption": {"log10_prefactor_per_second_at_250_C": 13.0, "log10_rate_constant_per_second": {"r²SCAN+rVV10": [12.8, 12.9, 12.9], "rev-vdW-DF2": [12.8, 12.9, 12.9], "optB88-vdW": [12.5, 12.6, 12.7], "HSE06-D3(BJ)": [12.5, 12.6, 12.7], "spread": [0.3, 0.3, 0.2]}}}, "fastest_reaction_by_r²SCAN+rVV10_at_250_C": {"equation": "RuO₃(OH)* + H₂ → (RuO₃(OH)·H₂)*, with its H–H bond parted", "sort": "addition of its H–H to the fragment's oxygen", "lengths_at_its_top_Å": {"H–H, parting": 0.78, "H–O, forming": 1.83}, "bader_charge_of_the_gas's_atoms_at_its_end_e": 1.16, "barrier_eV": {"r²SCAN+rVV10": 0.15, "rev-vdW-DF2": 0.15, "optB88-vdW": 0.18, "HSE06-D3(BJ)": 0.14, "spread": "0.04 eV (27%)"}, "top_eV": {"r²SCAN+rVV10": 0.04, "rev-vdW-DF2": 0.04, "optB88-vdW": 0.04, "HSE06-D3(BJ)": 0.01, "spread": "0.03 eV"}, "reaction_energy_eV": {"r²SCAN+rVV10": -3.64, "rev-vdW-DF2": -3.1, "optB88-vdW": -3.08, "HSE06-D3(BJ)": -4.53, "spread": "1.45 eV (40%)"}, "vibrations": "calculated", "log10_prefactor_per_second_at_250_C": 11.1}, "log10_rate_of_the_fastest_reaction_per_site_per_second": {"r²SCAN+rVV10": [3.0, 3.2, 3.3], "rev-vdW-DF2": [2.9, 3.1, 3.3], "optB88-vdW": [2.9, 3.1, 3.3], "HSE06-D3(BJ)": [3.3, 3.5, 3.6], "spread": [0.4, 0.4, 0.3]}}}, "comparison": {"about": "These are calculated steps on ideal slabs, and no forecast of whether or where a film grows, even where the methods agree. A rule that we built on such steps called 22 of 50 published cases of selective deposition rightly (44%), where always saying “no selectivity” gets 25. What follows comes from the same states as the rates above. The precursor's uptake is how often an empty site gains it for at least a second. Where the bound molecule stays that long, every collision is assumed to count, less any that a calculated saddle before that state turns back. Otherwise it's the collisions times the chance of its likeliest reaction that leaves its central atom there. It has a range where a product can fall back or carry that atom off, or where the whole molecule, if it ignored its neighbours, would fill most sites but leaves within a second, as the further step that uses that state up takes a second or no time. Where r²SCAN+rVV10 has a by-product leave within that second, its calculated exit is the further step, and gives no range.", "log10_of_the_precursor's_uptake_on_Ru(0001)_over_that_on_Al₂O₃": {"r²SCAN+rVV10": ["8.5 to 14.5", "7.7 to 15.1", "7.1 to 15.5"], "rev-vdW-DF2": ["10.5 to 16.9", "9.3 to 17.1", "8.4 to 17.2"], "optB88-vdW": ["8.9 to 14.6", "8.0 to 15.2", "7.3 to 15.6"], "spread": [2.4, 2.0, 1.7]}, "at_250_C": "By r²SCAN+rVV10, on Ru(0001) the precursor binds by 4.8 eV and stays, and is assumed to be taken up at every collision, which is an upper limit, as any barrier on its way in is left out. On Al₂O₃ the precursor is taken up by reacting (O–H* + RuO₄ → O–RuO₃(OH)* (one of its paths)), at under 10^-10 s⁻¹, or at about 10^-3 s⁻¹ if the product of another path (O–H* + RuO₄ → O–RuO₃(OH)* (one of its paths)), which can fall back, is used up at once. Its calculated uptake is at least tenfold faster on Ru(0001) by all 3 methods."}}